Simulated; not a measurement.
{"material": "amorphous Al₅₆Hf₄₄ oxynitride with 26% N", "family": "amorphous high-κ oxides", "design": {"base": "Hf", "second": "Al", "second_percent": 56, "third": null, "third_percent": 0, "fourth": null, "fourth_percent": 0, "nitrogen": 26}, "nominal_atomic_percent": {"Al": 22.2, "Hf": 17.45, "N": 15.69, "O": 44.66}, "method": "One cell of this glass, which learned potentials quenched from the melt and DFT then relaxed. One cell's values scatter about the glass's. Springs kept the hot anions from pairing. So fast a quench leaves more disorder than a real glass has, and the composition may really crystallise or unmix. VASP then calculated the cells in r²SCAN+rVV10 at one k-point, without spin. A cell counts as relaxed if no force is over 0.15 eV/Å. A learned potential proposes how the ions follow a strain or a field, and directions in which it slides are pinned. That can leave one cell's modulus a fifth too high. The moduli are Voigt's averages, an upper bound. Neighbours are counted within 1.32 times the cation's usual distance to its three nearest anions, and their means are over the cations. The mean bond length averages each kind of bond's median. The formation energy is from the elements' crystals and molecules, whose runs had their own cutoff and k-meshes, with no correction. The electrons' responses are plain r²SCAN's. The spectrum is of independent electrons on a finer mesh, with the empty bands raised by HSE06's shift. Tauc's line is fitted where α is 30,000 to 200,000 per cm, and no gap is given where it ends well below the cells' lowest transitions. The index is at 633 nm, from ε∞ in a finite field, with that spectrum's dispersion.", "check_against_measurements": {"summary": "Against measurements on dense films and bulk glasses of oxides and oxynitrides, this method's mean error, and its root-mean-square error in a change, were: density 1% low and 5% (45 cases); Young's modulus 18% low and 21% (29 cases); index 1% high and 3% (34 cases); dielectric constant κ 3% low and 37% (76 cases); Tauc gap 13% low and 23% (31 cases, and 1 with no value). Over amorphous materials of all sorts, they were 1% high and 2% for 50 bond lengths, and 1% high and 13% for 53 coordination numbers. No formation energy or thermal conductivity was compared.", "properties": {"density": {"bar": "met", "least_change_taken_as_resolved": "12%"}, "Young's modulus": {"bar": "missed, with an error in a change of 21% (23% among films), against a bar of 11% and 64% for predicting no change", "least_change_taken_as_resolved": "26%"}, "refractive index": {"bar": "missed, with an error in a change of 4.1% among films, against a bar of 3.5% and 19% for predicting no change", "least_change_taken_as_resolved": "7%"}, "dielectric constant κ": {"bar": "missed, with an error in a change of 37% (45% among films), against a bar of 15% and 90% for predicting no change", "least_change_taken_as_resolved": "57%"}, "Tauc gap": {"bar": "missed, with an error in a change of 23%, against a bar of 9% and 39% for predicting no change", "least_change_taken_as_resolved": "26%"}, "mean bond length": {"bar": "missed, with an error in a change of 2.7% among films, against a bar of 2% and 22% for predicting no change", "least_change_taken_as_resolved": "4%"}, "mean coordination number": {"bar": "missed, with an error in a change of 13% (15% among films), against a bar of 10% and 69% for predicting no change", "least_change_taken_as_resolved": "17%"}}}, "atoms_in_the_cell": {"Al": 24, "Hf": 17, "N": 16, "O": 46}, "density_g_per_cm3": 6.408, "youngs_modulus_gpa": 166.366, "mean_coordination": 5.049, "mean_bond_length_angstrom": 1.972, "formation_energy_ev_per_atom": -2.877, "static_dielectric_constant": 13.968, "refractive_index": 2.034, "tauc_gap_ev": 4.179, "bulk_modulus_gpa": 151.299, "shear_modulus_gpa": 63.174, "electronic_dielectric_constant": 3.994, "hse06_gap_between_levels_at_gamma_ev": 4.012, "failures": [], "structure_from_the_learned_potential": {"cubic_cell_side_angstrom": 10.63, "positions_angstrom": {"Al": [[0.904, 9.086, 1.166], [9.732, 4.043, 1.11], [8.883, 6.532, 8.67], [3.408, 8.566, 5.674], [3.465, 1.491, 2.353], [1.552, 1.716, 0.068], [8.267, 9.894, 8.271], [3.435, 6.188, 3.802], [4.385, 3.409, 4.556], [7.753, 5.769, 3.776], [7.578, 4.214, 10.051], [3.444, 7.274, 0.669], [1.268, 6.243, 6.703], [0.759, 6.536, 9.999], [8.855, 4.379, 6.27], [9.398, 10.363, 0.242], [1.534, 3.707, 5.109], [5.848, 5.446, 5.979], [10.029, 1.751, 5.668], [6.627, 7.406, 8.459], [1.654, 10.08, 3.679], [10.573, 6.041, 3.804], [7.605, 0.045, 5.505], [2.76, 7.715, 8.399]], "Hf": [[3.05, 3.032, 7.496], [6.17, 9.346, 0.103], [6.354, 2.334, 7.1], [4.56, 10.279, 8.137], [5.104, 2.357, 10.401], [0.987, 0.104, 8.182], [5.296, 9.092, 3.11], [8.894, 7.508, 5.811], [0.17, 3.726, 8.55], [10.495, 1.475, 2.546], [4.104, 0.808, 5.26], [5.484, 4.78, 2.211], [1.997, 4.528, 2.017], [8.756, 9.374, 3.228], [7.267, 2.123, 3.195], [8.293, 7.064, 1.216], [5.077, 5.057, 8.893]], "N": [[6.487, 3.06, 9.058], [4.425, 1.488, 7.37], [1.463, 4.398, 6.892], [4.335, 0.149, 3.206], [7.265, 0.461, 7.246], [0.561, 0.253, 0.605], [8.24, 8.011, 7.811], [8.774, 9.326, 5.297], [1.393, 2.059, 8.841], [2.692, 9.532, 8.365], [3.529, 5.896, 1.876], [9.037, 7.186, 3.305], [5.72, 2.098, 4.851], [2.962, 2.576, 5.385], [4.795, 5.154, 4.439], [1.766, 5.22, 3.979]], "O": [[4.009, 7.838, 4.174], [9.723, 8.769, 1.165], [3.22, 1.753, 0.629], [9.294, 3.544, 9.977], [1.093, 4.844, 10.043], [7.061, 4.114, 3.392], [0.321, 0.543, 6.459], [0.083, 5.329, 2.006], [0.782, 2.933, 1.207], [1.886, 1.084, 2.969], [6.582, 6.429, 2.47], [4.771, 9.597, 6.163], [7.141, 4.146, 6.348], [3.737, 3.615, 9.386], [6.868, 10.285, 3.902], [5.954, 2.423, 1.622], [2.433, 9.938, 5.215], [8.209, 5.034, 0.937], [8.715, 0.48, 1.906], [8.528, 1.47, 4.763], [9.28, 5.036, 4.691], [5.154, 0.378, 10.025], [7.825, 10.247, 10.034], [10.53, 10.342, 3.581], [5.677, 4.667, 0.211], [9.675, 6.741, 10.186], [4.705, 4.188, 7.048], [9.928, 10.09, 8.952], [9.594, 2.93, 6.933], [5.634, 8.779, 8.832], [2.85, 7.204, 6.632], [0.257, 6.985, 5.448], [3.677, 3.278, 2.764], [1.1, 7.014, 8.338], [0.28, 2.647, 4.428], [7.1, 8.896, 1.89], [1.819, 8.76, 2.584], [9.056, 2.908, 2.309], [7.341, 5.61, 8.917], [5.515, 6.501, 7.427], [1.722, 7.756, 0.217], [9.614, 5.475, 7.485], [4.543, 8.577, 1.19], [6.995, 7.526, 10.345], [7.144, 6.534, 5.279], [3.765, 6.719, 9.564]]}}, "structure_relaxed_by_dft": {"cubic_cell_side_angstrom": 10.635, "positions_angstrom": {"Al": [[0.893, 9.086, 1.167], [9.728, 4.051, 1.117], [8.889, 6.526, 8.682], [3.425, 8.563, 5.665], [3.46, 1.485, 2.345], [1.545, 1.712, 0.069], [8.261, 9.898, 8.287], [3.433, 6.181, 3.791], [4.376, 3.405, 4.534], [7.764, 5.772, 3.78], [7.57, 4.212, 10.061], [3.454, 7.284, 0.669], [1.275, 6.247, 6.707], [0.765, 6.539, 10.014], [8.865, 4.385, 6.278], [9.397, 10.375, 0.251], [1.53, 3.712, 5.099], [5.84, 5.443, 5.984], [10.026, 1.749, 5.68], [6.638, 7.411, 8.475], [1.633, 10.08, 3.692], [10.584, 6.047, 3.795], [7.6, 0.031, 5.511], [2.77, 7.723, 8.4]], "Hf": [[3.061, 3.041, 7.493], [6.165, 9.35, 0.1], [6.366, 2.343, 7.09], [4.572, 10.295, 8.134], [5.102, 2.363, 10.413], [0.986, 0.102, 8.197], [5.305, 9.084, 3.108], [8.894, 7.499, 5.829], [0.175, 3.732, 8.561], [10.5, 1.486, 2.565], [4.099, 0.807, 5.248], [5.511, 4.783, 2.218], [2.0, 4.533, 1.982], [8.76, 9.371, 3.229], [7.266, 2.111, 3.199], [8.298, 7.074, 1.214], [5.091, 5.068, 8.901]], "N": [[6.478, 3.062, 9.053], [4.429, 1.494, 7.349], [1.466, 4.399, 6.891], [4.336, 0.136, 3.188], [7.259, 0.459, 7.252], [0.558, 0.249, 0.608], [8.26, 8.016, 7.822], [8.767, 9.314, 5.296], [1.398, 2.066, 8.847], [2.701, 9.547, 8.363], [3.54, 5.9, 1.871], [9.045, 7.185, 3.298], [5.717, 2.109, 4.835], [2.957, 2.581, 5.374], [4.796, 5.151, 4.432], [1.76, 5.222, 3.96]], "O": [[4.014, 7.832, 4.163], [9.717, 8.777, 1.157], [3.216, 1.751, 0.619], [9.301, 3.555, 9.983], [1.112, 4.845, 10.067], [7.076, 4.117, 3.401], [0.329, 0.549, 6.474], [0.078, 5.326, 2.005], [0.78, 2.931, 1.209], [1.885, 1.069, 2.971], [6.59, 6.439, 2.474], [4.778, 9.601, 6.156], [7.15, 4.158, 6.356], [3.749, 3.628, 9.382], [6.868, 10.288, 3.909], [5.954, 2.429, 1.632], [2.442, 9.938, 5.214], [8.203, 5.04, 0.941], [8.72, 0.485, 1.913], [8.519, 1.466, 4.787], [9.288, 5.052, 4.704], [5.161, 0.384, 10.027], [7.826, 10.259, 10.051], [10.52, 10.367, 3.608], [5.688, 4.658, 0.213], [9.684, 6.733, 10.197], [4.718, 4.2, 7.05], [9.928, 10.098, 8.957], [9.599, 2.93, 6.948], [5.681, 8.812, 8.812], [2.855, 7.215, 6.635], [0.258, 6.984, 5.457], [3.659, 3.277, 2.752], [1.117, 7.005, 8.351], [0.268, 2.641, 4.432], [7.105, 8.906, 1.884], [1.756, 8.74, 2.614], [9.058, 2.912, 2.309], [7.346, 5.607, 8.923], [5.527, 6.507, 7.437], [1.727, 7.76, 0.226], [9.625, 5.472, 7.5], [4.547, 8.586, 1.194], [6.983, 7.524, 10.349], [7.141, 6.535, 5.285], [3.785, 6.742, 9.57]]}}, "run_times": ["melt and quench on the learned potential PET-MAD-S 1.6 (with VASP's single points, to correct its pressure), 6 runs (101 to 103 atoms): 3,340 to 12,921 s each on 4 vCPUs (AMD EPYC).", "r²SCAN+rVV10 relaxation in VASP, 6 runs (101 to 103 atoms): 213 to 438 s each on 16 vCPUs (AMD EPYC, Intel Xeon).", "r²SCAN response to a field in VASP, 4 runs (101 to 103 atoms): 816 to 1,374 s each on 16 vCPUs (AMD EPYC, Intel Xeon).", "r²SCAN+rVV10 force constants in VASP, 4 runs (101 to 103 atoms): 492 to 740 s each on 16 vCPUs (AMD EPYC, Intel Xeon).", "r²SCAN+rVV10 elastic constants in VASP, 6 runs (101 to 103 atoms): 664 to 1,297 s each on 16 vCPUs (AMD EPYC, Intel Xeon).", "HSE06 levels in VASP, 4 runs (101 to 103 atoms): 119 to 224 s each on 16 vCPUs (AMD EPYC, Intel Xeon).", "r²SCAN optical spectrum in VASP, 4 runs (101 to 103 atoms): 470 to 726 s each on 16 vCPUs (AMD EPYC, Intel Xeon)."]}